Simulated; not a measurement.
{"formula": "SrMg3GeN4", "space_group": "Cm", "property": "relaxed structure and formation energy", "method": {"name": "r²SCAN", "program": "dft", "known_error": "On compounds other than oxides and halides in our tests, it missed measured formation enthalpies by 0.06 eV per atom and volumes by 1.6% on average. Its competing phases and elements may have used any of our builds. Put on one zero, their energies agreed within 0.13 meV per atom in nine of ten, but about one magnetic run in fifty ended in another state."}, "notes": ["A learned potential took the relaxation's first steps, and DFT finished it. No distortion of lower symmetry was looked for, except any that an order of spins or orbitals brings, so the crystal may be unstable against one.", "The hull is built from a list of measured and predicted phases of these elements, in the same method. Most of those were relaxed by a learned potential and then loosely by DFT, which in a few left the potential's cell as it was.", "A label such as Mg1 counts that element's sites, in the structure's order.", "The formation energy is relative to fcc Sr (ferromagnetic in r²SCAN, unlike the real metal; the moments lower that metal by about 8 meV per Sr atom), hcp Mg, diamond Ge and N₂ molecules.", "The relaxed crystal is itself among the listed phases, one from the Materials Project.", "The gap in r²SCAN is typically 20 to 30% too narrow, by our tests."], "values": {"formation_energy_eV_per_atom": -0.835, "energy_above_hull_meV_per_atom": 66, "cohesive_energy_eV_per_atom": 4.16, "band_gap_eV": 1.72, "gap_is_direct": false, "least_direct_gap_eV": 1.74, "density_g_per_cm3": 4.07, "volume_Å3_per_atom": 13.12, "magnetic_order": "none", "dimensions_of_bonding": 3, "is_polar": true, "nearest_neighbours_Å": {"Ge–N": 1.82, "Mg–N": 2.01, "Sr–N": 2.66}, "neighbours": {"Sr": "8 N at 2.66 to 3.10 Å [SrN₈ cube]", "Mg1 and Mg2": "4 N at 2.01 to 2.26 Å [MgN₄, with angles of 87 to 125°]", "Mg3": "4 N (1 at 2.07, 2 at 2.08 and 1 at 2.10 Å) [MgN₄, with angles of 100, 108 and 122°]", "Ge": "4 N (1 at 1.82, 1 at 1.88 and 2 at 1.99 Å) [GeN₄ tetrahedron, angles 101 to 115°]", "N1": "2 Ge at 1.99 Å, 2 Mg at 2.09 and 2.25 Å and 2 Sr at 3.10 Å", "N2 and N4": "1 Ge at 1.82 to 1.88 Å, 3 Mg at 2.07 to 2.26 Å and 2 Sr at 2.81 to 2.90 Å", "N3": "4 Mg (1 at 2.01, 2 at 2.05 and 1 at 2.10 Å) and 2 Sr at 2.66 Å"}, "shortest_distances_of_other_pairs_Å": {"Mg–Ge": 2.78, "Mg–Mg": 2.79, "Sr–Mg": 3.23, "Sr–Ge": 3.26, "Sr–Sr": 3.35, "Ge–Ge": 3.35}, "lowest_mixture_of_other_formulas": [{"formula": "Mg3N2", "space_group": "Ia-3", "share_of_atoms": 0.37, "formation_energy_eV_per_atom": -0.922, "structure_is_from": "the Materials Project"}, {"formula": "Sr3MgGeN4", "space_group": "Pnna", "share_of_atoms": 0.333, "formation_energy_eV_per_atom": -0.849, "structure_is_from": "the Materials Project"}, {"formula": "MgGeN2", "space_group": "Pna2_1", "share_of_atoms": 0.296, "formation_energy_eV_per_atom": -0.734, "structure_is_from": "the Materials Project"}], "energy_above_that_mixture_meV_per_atom": 8}, "structure": {"cell": {"a": 11.793, "b": 3.35, "c": 8.39, "beta": 134.57}, "sites": [["Sr", "2a", 0, 0, 0], ["Mg", "2a", 0.1713, 0, 0.8243], ["Mg", "2a", 0.364, 0, 0.5533], ["Mg", "2a", 0.8119, 0, 0.1887], ["Ge", "2a", 0.6254, 0, 0.433], ["N", "2a", 0.2045, 0, 0.6109], ["N", "2a", 0.4122, 0, 0.1815], ["N", "2a", 0.5885, 0, 0.8568], ["N", "2a", 0.7415, 0, 0.3562]], "relaxed_in": "r²SCAN", "before_relaxation": {"source": "a calculated one from the Materials Project", "space_group": "Cm", "cell": {"a": 11.959, "b": 3.38, "c": 8.464, "beta": 134.75}, "sites": [["Sr", "2a", 0, 0, 0], ["Mg", "2a", 0.1707, 0, 0.823], ["Mg", "2a", 0.3642, 0, 0.5514], ["Mg", "2a", 0.8115, 0, 0.19], ["Ge", "2a", 0.6279, 0, 0.4381], ["N", "2a", 0.2131, 0, 0.6209], ["N", "2a", 0.4145, 0, 0.1919], ["N", "2a", 0.5889, 0, 0.8562], ["N", "2a", 0.7381, 0, 0.3528]]}}, "notes_on_the_results": {"notes": ["Through its 8 N, Sr shares faces with 2 Sr, edges with 9 Mg and 3 Ge, and corners with 6 Mg and 2 Ge. Through their 4 N, Mg1 and Mg3 each share edges with 3 Sr and 2 Mg, and corners with 2 Sr, 5 Mg (Mg–N–Mg 99 to 174°) and 3 Ge. Through its 4 N, Mg2 shares edges with 3 Sr and 2 Ge, and corners with 2 Sr and 8 Mg (Mg–N–Mg 99 to 174°). Through its 4 N, Ge shares edges with 3 Sr and 2 Mg, and corners with 2 Sr, 6 Mg and 2 Ge (Ge–N–Ge 115°).", "The crystal lies 66 meV per atom above another structure of this formula, one built by analogy with a form of SrMg₃SiN₄, in space group I4_1/a. That structure has a formation energy of −0.900 eV per atom and 13.1 Å³ per atom, and is listed with 72 atoms in its primitive cell. On its own mesh of k-points, that structure's gap is 2.8 eV in r²SCAN.", "No moments survive from a start with parallel spins.", "The band gap is indirect, from the zone-boundary point k = (0, 0, 0.5) to Γ. The least direct gap lies at Γ. Here k is in the reciprocal axes of the conventional cell."]}, "run_times": {"relaxation_and_ground_state": ["r²SCAN single point (9 atoms, 81 k-points, spin-polarised): 8 s on 4 vCPUs (Intel Xeon 6975P-C).", "r²SCAN single point (9 atoms, 375 k-points): 3 s on one H100 GPU.", "r²SCAN relaxation (9 atoms, 81 k-points, 5 steps): 12 s on 4 vCPUs (Intel Xeon 6975P-C).", "r²SCAN single point with band energies, 2 runs (9 atoms, 81 k-points): 10 s (bands at 21 k-points) and 39 s (bands at 154 k-points) on 4 vCPUs (Intel Xeon).", "Together these used 4.6 vCPU-minutes and 3 s of an H100."]}}